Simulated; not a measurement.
{"formula": "PrOs4P12", "space_group": "Im-3", "property": "orbital make-up of the electronic states", "method": {"name": "r²SCAN, with Löwdin's projections of the states", "program": "our DFT code", "known_error": "In our tests on 61 crystals, our DFT code and VASP agreed within 0.05 eV on a centre and 1 point on a share nine times in ten, but another choice of orbitals often changes a share by 10 to 60% of itself, and typically moves a centre by 0.1 eV, or by 0.3 for an early metal's d and 0.7 for a metal's p."}, "notes": ["Our DFT code projects the states on free atoms' orbitals, made orthogonal by Löwdin's method, and our own script averages over energy, so counts and shares are approximate.", "A shell's centre is the mean energy of the middle 80% of its filled states, over all its element's atoms, and its marks are the means around their 10% and 90% points. Its count includes its share of the bonds, so a formally empty shell has one too.", "Energies are from the Fermi level, and states are counted down to −12 eV, or −17 for Pr 5d and P 3p. A shell may have gaps between its marks, so its centre is a mean and needn't be a level. Weight in a distant band can pull a mark far out, and the centre too.", "Densities of states are of both spins, and are converged to about 5%, except beside narrow peaks and in dips. Those at the Fermi level are averaged over about 0.1 eV, so beside a steep edge they take in its tail.", "The rest of the states lies in shells that aren't named, such as most elements' outer s, or in no orbital, as between the atoms. Most metals' empty p shells aren't projected on, so their neighbours' counts and shares take in part of that weight.", "The d shell of Pr is wide enough to take in part of the neighbours' states, so its weight in the filled states and at the Fermi level can be too high.", "These states are calculated without spin–orbit coupling, which would split Os 5d.", "The remaining notes are on the crystal's structure and ground state.", "Pr is calculated as trivalent, with its 4f electrons held in the core, so their moment and levels are left out. Its PAW file is pslibrary's, regenerated with an added f projector that was set by agreement with VASP.", "The ground state's values with spin–orbit coupling are our DFT code's without it, plus the changes that VASP finds in r²SCAN, since our DFT code can't add it with our PAW files that hold 4f electrons in the core."], "structure": {"cell": {"a": 8.105}, "sites": [["Pr", "2a", 0, 0, 0], ["Os", "8c", 0.25, 0.25, 0.25], ["P", "24g", 0, 0.1433, 0.3573]], "relaxed_in": "r²SCAN", "starting_structure": "a calculated one from the Materials Project"}, "values": {"filled_shells": {"Pr 5d": {"electrons_per_atom": 2.1, "centre_eV": -3.92, "lower_mark_eV": null, "upper_mark_eV": -0.7}, "Os 5d": {"electrons_per_atom": 7.2, "centre_eV": -2.43, "lower_mark_eV": -6.2, "upper_mark_eV": -0.5}, "P 3p": {"electrons_per_atom": 3.4, "centre_eV": -3.92, "lower_mark_eV": -8.6, "upper_mark_eV": -0.9}}, "states_at_the_fermi_level_per_eV_per_atom": 0.28, "mean_states_per_eV_per_atom_in_ranges_from_the_fermi_level": {"−1.5 to 0 eV": 0.81, "−0.3 to 0 eV": 0.31, "0 to 0.3 eV": 0.14, "0 to 1.5 eV": 0.068}, "shares_at_the_fermi_level_percent": {"P 3p": 61, "Os 5d": 28, "Pr 5d": 2, "the rest": 10}, "states_at_the_fermi_level_per_eV_per_atom_of_its_element": {"Pr 5d": 0.084, "Os 5d": 0.33, "P 3p": 0.24}}, "ground_state": {"method": "r²SCAN", "program": "our DFT code", "energy_above_hull_meV_per_atom": 11, "magnetic_order_without_4f_moments": "none"}, "notes_on_the_results": {"notes": ["Part of Pr 5d lies far down, among the s bands, which pull its lower mark down to −10.6 eV, so that isn't given as a value.", "Within 1.5 eV of the Fermi level the density of states, per eV and atom and averaged over about 0.1 eV, is highest (1.08) at −0.45 eV. It stays above half of that from −2.78 to −0.28 eV, which reaches beyond those 1.5 eV. Within 1.5 eV of the Fermi level it is lowest (0.006) at +1.15 eV."]}, "run_times": {"this_property": ["Our DFT code, r²SCAN single point with density of states (17 atoms, 6×6×6 k-mesh, 12×12×12 k-mesh for the density of states): 21 s on 16 vCPUs (AMD EPYC)."]}}